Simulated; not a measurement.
{"formula": "CdTe", "space_group": "F-43m", "property": "point defect", "of": {"defect": "Ni on Cd's site"}, "method": {"name": "DD-RSH-CAM supercell at one k-point, with the atoms relaxed from where r²SCAN+rVV10 left them after a search in PBEsol, and corrected for its size, with r²SCAN+rVV10's changes of energy in a larger supercell of 128 atoms", "program": "VASP 6.6.1, with our DFT code for the band gap and the permittivities, and pydefect 0.10.1 for the correction", "known_error": "Only four levels of V to Ni in semiconductors were checked, which were 0.5 eV from measured ones on average and up to 1.2; those tests had no larger supercell and no relaxation in the hybrid. This method failed a later check on 3d metals on a host atom's site, though it would have passed without the cases in Ge. It missed 4 of 13 measured levels, and we allowed at most a fifth. With each missed one put at a band edge, it was off by 27% of the gap on average, and a guess of mid-gap by 28%. That leaves out 32 more, which it hadn't settled or hadn't been run for. Of the 8 in hosts other than Ge it missed 1, and was off by 19%, against that guess's 23%."}, "notes": ["Charges from +2 to −2 were calculated, in a supercell of 54 atoms whose images lie 13.8 Å apart. There, at one mean-value k-point, away from Γ, VASP relaxed 23 defect structures with PBEsol, and then, with r²SCAN+rVV10, the best at each charge that the defect held. A relaxation stops, often at its first step in the second functional, once it is predicted to gain under 4 meV more in the first or 8 meV in the second, and that gain is counted. One that runs out of steps may have up to 50 meV left. The size correction (after Kumagai and Oba) uses a static permittivity of 10.5.", "Where Ni has a partly filled d or f shell, its levels are less sure, since its starting structures and spins come from semilocal functionals, and a hybrid too can misplace such a shell.", "An electron that might trap itself beside it wasn't sought. Only the nearest neighbours are listed, so longer bonds may be left out.", "The remaining notes are on the crystal's structure and ground state.", "Without spin–orbit coupling, a narrow gap in r²SCAN+rVV10 of a compound of Sb, Te, Hg or Tl can be too wide as well as too narrow.", "With spin–orbit coupling a gap in r²SCAN+rVV10 is usually too narrow, so it needn't be nearer the real one than the gap without."], "structure": {"cell": {"a": 6.52}, "sites": [["Cd", "4a", 0, 0, 0], ["Te", "4c", 0.25, 0.25, 0.25]], "relaxed_in": "r²SCAN+rVV10", "starting_structure": "a measured one from the Crystallography Open Database"}, "values": {"host_band_gap_eV": 1.97, "stable_charges": [0], "transition_levels": []}, "ground_state": {"method": "r²SCAN+rVV10", "program": "our DFT code", "energy_above_hull_meV_per_atom": 0, "magnetic_order": "none"}, "notes_on_the_results": {"notes": ["VASP then relaxed the perfect cell and six of the defect's structures in DD-RSH-CAM, on the same lattice but without dispersion forces. The perfect cell's atoms hardly moved. The valence-band top is the perfect cell's highest level, moved by r²SCAN's step from its k-point to the true top, and the gap of 2.0 eV is DD-RSH-CAM's by our DFT code. These values leave out spin–orbit coupling, which narrows the ground state's gap by 0.26 eV. DD-RSH-CAM's share of exact exchange falls from 100% at short range to 13% at long range, which is the inverse of the crystal's electronic permittivity, and is half way between at 0.4 Å.", "With r²SCAN+rVV10, VASP also relaxed the states that are stable or nearly so in a larger supercell, of 128 atoms whose images lie 18.4 Å apart, and corrected them likewise. That changed their energies by −0.07 eV at +1, 0.00 eV at 0 and 0.00 eV at −1. DD-RSH-CAM wasn't run in that cell, and its energies at those charges are given the same changes.", "The defect is neutral at every Fermi level, with no level found in the gap. No positive state was found to be stable in the gap. No negative state was found to be stable in the gap (though the crossing (0/−1) lies only 0.38 eV inside the conduction band).", "Counting from the valence-band top, the study from r²SCAN+rVV10's energies, in HSE06's gap of 1.6 eV, has (0/−1) at 1.16 eV. That puts (0/−1) 0.41 eV below HSE06's conduction-band bottom.", "At a charge of 0, with two unpaired electrons and 97% of the atoms' spin on one Ni, it has 4 Te at 2.71 Å, where Cd had 4 Te at 2.82 Å.", "In DD-RSH-CAM some of the charge is in a band at a charge of +2 and +1, so those are left out.", "The defect's own relaxation in DD-RSH-CAM gained 0.15 eV at 0, 0.19 eV at −1 and 0.00 eV at −2.", "These further numbers aren't settled. A state at a charge of +1 isn't counted, since some of the charge is in a band. If it is counted, then by DD-RSH-CAM's own states, at +2, +1, 0, −1 and −2, (+1/0) lies 0.10 eV above the valence-band top. The energy of so spread a hole depends on the cell. At its one k-point, the perfect crystal's highest filled level lies 0.06 eV below the valence-band top, and the hole gains up to 0.20 eV by exchange with itself.", "The functionals r²SCAN+rVV10, HSE06 and DD-RSH-CAM disagree on whether this defect can turn negative (an acceptor level): in r²SCAN+rVV10 and HSE06 it is stable at a charge of 0 and −1; in DD-RSH-CAM at 0. A level counts here however deep it is, and needn't dope the crystal. Further charges may be stable in r²SCAN+rVV10. The one level that can be compared is (0/−1): r²SCAN+rVV10 and HSE06 put it 74% and 71% of the way up their gaps, and differ by 3% of the gap. These results aren't independent: each hybrid starts from r²SCAN+rVV10's structures and spins and tries no other charge, and r²SCAN+rVV10 takes HSE06's band edges."]}, "run_times": {"this_property": ["Our DFT code, r²SCAN DFPT permittivity and Born charges with their ground state (2 atoms, 7×7×7 k-mesh, 10×10×10 k-mesh for the density and further k-points of its own for the field's response): 17 s on 4 vCPUs (AMD EPYC).", "Our DFT code, RPA@r²SCAN dielectric matrix at one q-point with its ground state (2 atoms, 2×2×2 k-mesh, 622 empty bands, 150 eV screening cutoff): 3 s on 4 vCPUs (AMD EPYC).", "Our DFT code, DD-RSH-CAM single point (2 atoms, 6×6×6 k-mesh): 12 s on 16 vCPUs (AMD EPYC).", "Our DFT code, r²SCAN single point, 2 runs (2 atoms): 2 s (5×5×5 k-mesh) and 3 s (8×8×8 k-mesh) on 4 vCPUs (Intel Xeon 6975P-C).", "Our DFT code, r²SCAN single point with band energies, 3 runs (2 atoms): from 3 s (7×7×7 k-mesh, bands at 4 k-points) to 5 s (5×5×5 k-mesh, bands at 2 k-points) on 4 vCPUs, summing to 12 s.", "Our DFT code, HSE06 single point (2 atoms, 6×6×6 k-mesh): 4 s on 16 vCPUs (AMD EPYC).", "Our DFT code, r²SCAN DFPT Γ-point phonons, permittivity and Born charges with their ground state (2 atoms, 7×7×7 k-mesh, 10×10×10 k-mesh for the density and further k-points of its own for the field's response): 36 s on 4 vCPUs (AMD EPYC).", "pydefect, finite-size charge corrections, 30 runs: 2 to 4 s each on 4 vCPUs, summing to 70 s.", "Its runs, timed or not, include those on the perfect crystal, and the semilocal search for the defect's structures."]}}